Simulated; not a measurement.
{"fragment": "CN", "formula": "CN", "covered_by": "CH*, 8 in the cell, or 7.9 a nm²", "face": "Ru(0001)", "about": "Part of a network of reactions for the thermal atomic layer deposition of Ru on itself. The slab was cut from the crystal at rev-vdW-DF2's lattice (a = 2.711, c = 4.276 Å), and is 6.4 Å thick, with its lowest 50% of atoms held. In rev-vdW-DF2's tests of this slab with Cl, CO and an adatom, a finer k-mesh than the energies' moved an energy of adsorption by up to 0.01 eV (0.5%), a wider cell (where the site was the same) by 0.01 eV (0.6%), and more held layers by 0.07 eV (3.3%), where the percentages are of those energies' mean size.", "method": "Plane-wave PAW DFT in our DFT code. rev-vdW-DF2 made the structures and vibrations, from starts that learned potentials proposed, and r²SCAN+rVV10, optB88-vdW and RPBE are single points on those structures. optB88-vdW is close kin to rev-vdW-DF2, so their agreement shows little. RPBE has no dispersion, so it binds large fragments too weakly, to the slab and to each other. A star marks what is adsorbed. Energies are electronic, with no zero-point energy unless they say so. PET-MAD ran with D3 dispersion. The slab is Ru64, with its lowest 32 atoms held, in a cell of 1.02 nm² by 22.5 Å, with a dipole correction. Its k-mesh is 2×2 shifted for structures and 3×3 shifted for energies, which are extrapolated from a Gaussian smearing of 0.2 eV. Each energy had a search for lower electronic states. rev-vdW-DF2's also tested for a magnet, and the other methods have spin only where it found one. In a bond or a structure the slab's atoms are marked (s) and the layer's (l), and z is from the slab's highest atom under the layer alone. Atoms count as bonded within 1.22 times the sum of their covalent radii plus 0.1 Å, and hollows of different stacking aren't told apart. Wavenumbers are with the slab held still, so by the reduced mass the stretch of a bond to one of its atoms is too low, by up to about half where that atom is much the lighter. The layer is held still too, so the stretch of a heavy atom's bond to one of its light atoms can be several times too low. The layer's copies are spectators, and whatever the equation names is added to them. Every structure has that same count, which stay whole on the slab but are arranged anew, and its energy is taken against the layer alone, as its own search arranged it, which needn't be the lowest way. What is added can squeeze the spectators into the rest of a small cell, which can cost more than on a wide face at this coverage. Only a metal atom that is added, bare or in a complex, may bond to spectators, and not if one of its ligands is their like. Any other bond to one counts as another species, and so as another step. Whether such a layer would form, or last at a process's temperature, isn't tested here.", "the_layer_alone_in_rev-vdW-DF2": {"copies_by_their_bonds": {"C to 3 Ru": 8}}, "known_errors": ["Against 9 binding energies of H, O and small molecules on Ru, Rh and Ir, derived from measurements, the mean absolute error was 0.33 eV (29% of the mean size) in rev-vdW-DF2, 0.49 (43%) in r²SCAN+rVV10, 0.33 (29%) in optB88-vdW and 0.29 (25%) in RPBE. In rev-vdW-DF2, all of them were too strong. RPBE's error is mostly that of NH₃ and two alkanes, which it binds too weakly or not at all. In rev-vdW-DF2, 7 differences between them of over 0.2 eV (0.61 on average) were 25% off, and 100% had the right sign. So rev-vdW-DF2 missed our pass mark (0.2 eV and 25%, with differences under 50% off and 85% right in sign). Trends between faces are barely tested. No measured case had a halogen, a precursor or a large ligand, or was on Mo or a compound.", "That check is of clean faces. Among spectators only two values were checked, water's binding among O on Ru and CO's barrier to burning among O on Rh (with 0.44 of a layer, against the measured 0.5), and the mean absolute error was 0.18 eV (20% of the mean size) in rev-vdW-DF2, 0.33 (37%) in r²SCAN+rVV10, 0.18 (21%) in optB88-vdW and 0.27 (30%) in RPBE. These are too few for a pass.", "A lower arrangement may exist. A fragment that is no step's reactant has seldom had such a start.", "Of 161 random states and tops on covered faces, a search twice as long from another seed found one lower by over 0.1 eV for 29 (18%), by 1.12 eV at most, and only a higher one for 25. It found one for 1 of the 2 that had none.", "In 14 random cases with no spin in the narrower cells, VASP's r²SCAN+rVV10 gave the saddles' heights over their two ends within 0.008 eV of this program's on average (1.0% of their mean size), and 0.04 eV at worst."], "search": "The learned potential PET-MAD relaxed 56 starts, and then 32 changes to the lowest. Some were set aside, as two spectators came within bonding distance (1 start). Another learned potential relaxed the lowest again. DFT relaxed 5 of the proposed structures.", "reaction": "CH4(g) + NH3(g) → CN* + 3.5 H2(g)", "its_energy_eV": {"covered": {"rev-vdW-DF2": 1.93, "r²SCAN+rVV10": 2.1, "optB88-vdW": 1.9, "RPBE": 2.63, "range": "0.73 eV, 34% of their mean size (0.20 eV without RPBE)", "signs": "agree"}, "clean": {"rev-vdW-DF2": 1.68, "r²SCAN+rVV10": 1.82, "optB88-vdW": 1.68, "RPBE": 2.3}}, "rise_from_the_clean_face_eV": {"rev-vdW-DF2": 0.24, "r²SCAN+rVV10": 0.29, "optB88-vdW": 0.23, "RPBE": 0.33, "range": "0.10 eV, 37% of their mean size (0.06 eV without RPBE)", "signs": "agree"}, "in_rev-vdW-DF2": {"bonded": "C to 3 Ru; N to 2 Ru", "bonded_on_the_clean_face": "C to 3 Ru; N to 2 Ru", "bonds_to_the_slab_Å": {"C1–Ru(s)": [1.96, 2.27, 2.29], "N2–Ru(s)": [2.31, 2.38]}, "own_bonds_Å": {"C1–N2": 1.23}, "bader_charge_e": -0.71, "bader_charges_e": {"C1": 0.42, "N2": -1.13}, "work_function_eV": {"the_layer_alone": 4.47, "with_it": 4.64}, "wavenumbers_cm-1": "179 203 310 332 466 1678", "to_the_nearest_spectators_Å": ["N2–C(l) 3.07", "N2–C(l) 3.50", "N2–C(l) 3.58"], "structure_Å": "C1 0.00 0.00 1.34; N2 0.92 -0.66 1.81; Ru(s) 1.69 0.61 -0.05; Ru(s) -1.01 0.74 -0.18; Ru(s) 0.38 -1.64 -0.21; C(l) 3.03 1.49 1.19; C(l) 3.07 -3.34 1.14; C(l) 4.44 -0.95 1.21"}, "run_times": ["a search for a fragment's layers with the learned potential PET-MAD (104 atoms): 704 s on 16 vCPUs (AMD EPYC).", "anneals by molecular dynamics, and relaxations with a learned potential, and not DFT (80 atoms): 97 s on one shared H100.", "relaxations with a learned potential, and not DFT, 2 runs (80 to 82 atoms): 1 s each on one shared H100.", "rev-vdW-DF2 relaxation of a slab in our DFT code, 9 runs (80 to 82 atoms): 40 to 196 s each on 16 vCPUs (AMD EPYC, Intel Xeon).", "rev-vdW-DF2 single point on a slab in our DFT code, with a search for lower electronic states, 3 runs (80 to 82 atoms): 28 to 369 s each on 16 vCPUs (AMD EPYC, Intel Xeon).", "a search for a fragment's poses with the learned potential PET-MAD (66 atoms): 95 s on 16 vCPUs (AMD EPYC).", "a search for a fragment's poses among spectators with the learned potential PET-MAD (82 atoms): 156 s on 16 vCPUs (Intel Xeon).", "r²SCAN+rVV10 single point on a slab in our DFT code, with a search for lower electronic states, 2 runs (80 to 82 atoms): 135 to 343 s each on 16 vCPUs (AMD EPYC, Intel Xeon).", "optB88-vdW single point on a slab in our DFT code, with a search for lower electronic states, 2 runs (80 to 82 atoms): 40 to 138 s each on 16 vCPUs (AMD EPYC, Intel Xeon).", "RPBE single point on a slab in our DFT code, with a search for lower electronic states, 2 runs (80 to 82 atoms): 30 to 39 s each on 16 vCPUs (AMD EPYC).", "rev-vdW-DF2 force constants of an adsorbate by finite differences in our DFT code (82 atoms): 589 s on 16 vCPUs (Intel Xeon)."]}